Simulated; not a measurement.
{"formula": "YScMg", "space_group": "P4/nmm", "property": "Bader charges", "method": {"name": "r²SCAN, with Bader's analysis of the density", "program": "our DFT code", "known_error": "In our tests on over 100 crystals, our DFT code's and VASP's mean charges of an element differed by 0.01 e in the median, and by about 0.3 e at most, in perchlorates, where our DFT code's match a calculation with all the electrons."}, "notes": ["A Bader charge is not an oxidation state: in a salt it's usually smaller, and in an alloy it also counts how the atoms share the space.", "Our own script averages the atoms' charges, and gives any maximum of the density on a bond between two like atoms of a non-metal or metalloid to those atoms.", "Electrons between the atoms, as in an electride, count as an atom's unless the density has a maximum there.", "The remaining notes are on the crystal's structure and ground state.", "r²SCAN can give a metal moments that are too large, or that the real one lacks, and can choose the wrong order."], "caution": "Some of these results are doubtful; see the notes after them.", "values": {"mean_charges_e": {"Y": null, "Sc": null, "Mg": -0.41}, "mean_basin_volumes_Å3": {"Y": 25.6, "Sc": 25.6, "Mg": 27.2}, "electrons_outside_the_atoms_per_formula_unit": null}, "structure": {"origin_choice": 2, "cell": {"a": 3.439, "c": 13.805}, "sites": [["Y", "2c", 0.25, 0.25, 0.2431], ["Sc", "2c", 0.25, 0.25, 0.5811], ["Mg", "2c", 0.25, 0.25, 0.9298]], "relaxed_in": "r²SCAN", "starting_structure": "a calculated one from the Alexandria database"}, "ground_state": {"method": "r²SCAN", "program": "our DFT code", "energy_above_hull_meV_per_atom": 71, "magnetic_order": "antiferromagnetic", "kind_of_order_is_decided_in_this_method": false}, "notes_on_the_results": {"notes": ["The density has maxima away from the nuclei, whose 0.36 electrons per formula unit belong to no atom.", "Some are so faint that a small change of the density could remove them. Y has +0.65 e with them and about +0.54 without and Sc has +0.11 e with them and about −0.13 without, so these charges are not settled.", "The basins leave out 4% of the cell, where the density is under 0.001 electrons per bohr³ or belongs to no atom.", "The remaining notes are on the crystal's structure and ground state.", "The magnetic order is undecided, since the lowest states are too close to rank with confidence."]}, "run_times": {"this_property": ["Our DFT code, r²SCAN single point with Bader charges (12 atoms, 288 k-points, spin-polarised): 49 s on 16 vCPUs (Intel Xeon)."]}}